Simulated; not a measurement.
{"title": "HI turning NH₂ into NH₃, on GaN(10-10), with one NH₂ on each top Ga and one H on each top N", "sort": "an anion's removal by an acid", "process": "chemical etching, by neutral molecules or atoms in a vacuum, with no ions, light or solvent", "equation": "*Ga + *NH₂ + HI(g) → *Ga–I + NH₃(g)", "notation": "A star marks an atom that is bound to the rest of the solid, a dot a dangling bond, and (g) one molecule or atom in the gas.", "surface": "GaN(10-10), with one NH₂ on each top Ga and one H on each top N.", "molecules": ["HI, hydrogen iodide"], "series": [{"series": "A molecule parts over two of the surface's atoms (the proton's relay: none; the surface: GaN(10-10), with one NH₂ on each top Ga and one H on each top N; the atoms to which its halves are drawn: Ga and NH₂)", "what_changes": "the etchant", "here": "HI"}, {"series": "A molecule parts over two of the surface's atoms (the etchant: HI; the proton's relay: none; the atoms to which its halves are drawn: a cation and NH₂)", "what_changes": "the surface and its site", "here": "GaN(10-10), with one NH₂ on each top Ga and one H on each top N; Ga and NH₂"}], "method": {"slab": "The slab was cut from the bulk crystal, with 4 bilayers and the same ending on its back. That and the lowest 2 bilayers are held. The best arrangements from annealing with the learned potential PET-MAD-S were at most 0.01 eV lower in DFT. For this record DFT relaxed all but the 72 held atoms of the slab's 144 (Ga₄₈N₆₀H₃₆), in a periodic cell of 10.85 by 10.35 Å at 118° (0.99 nm²) that is 30 Å high. The cell's sides and the held atoms' places were set beforehand, with our DFT code, another plane-wave PAW code.", "dft": "Plane-wave PAW DFT in VASP 6.6.1, with a cutoff of 500 eV, the Γ point alone, Gaussian smearing of 0.01 eV and a dipole correction. Each gas is one molecule in a box, at the same cutoff. The PAW datasets are VASP's Ga_d, H_GW, I and N_GW_new, whose projectors are applied in real space on slabs. Structures were converged on r²SCAN+rVV10's own forces, to 0.03 eV/Å unless a doubt says otherwise, by our optimiser, in which a learned potential only chooses the next point. Each energy is then a single point from a fresh start, with its total moment held at a whole number. Where a closed shell on a slab had orbitals that polarise easily, or a narrow gap, a start with opposed moments was tried too, and a triplet if that won, if the gap was narrow or, in r²SCAN+rVV10, if one atom had filled and empty levels close together. A molecule with a small gap was tried at other total moments. Other methods began from r²SCAN+rVV10's moments, and on a slab kept an open shell's total. The lowest state is given, and that search can miss a lower one. The values in HSE06-D3(BJ), rev-vdW-DF2 and RPBE are such single points on r²SCAN+rVV10's structures, and not those methods' own minima or saddles. RPBE has no dispersion term, so can put a state that dispersion binds, as it does a large adsorbed molecule, far too high. Short launches in RPBE start each run, seed its spins, and print the charges of r²SCAN+rVV10's orbitals, which they then hold still. Their energies and forces, of which VASP can warn, aren't used. HSE06's exact exchange is on VASP's coarser grid (PRECFOCK = Fast), which by an estimate puts about 1% of such cases off by 0.02 to 0.05 eV, or over 10% of a small value.", "search": "Paths were searched with the potential PET-MAD (PET-MAD-S 1.6, learned from r²SCAN without spin), with D3(BJ) added. From 3 choices of reacting atoms it relaxed 168 poses with the bonds half made, tried to climb from 18 of them to saddles, and drove the bonds from 16 other starts, and found 18 paths, repeats included. The choices were of these sorts: over two bonded atoms; over two atoms that aren't bonded. 6 of the lowest paths were then tried in DFT. The record gives one that runs downhill from the gas if there is one, and otherwise the lowest, preferring those without side reactions. A lower path, or another reaction altogether, may exist. Any barrier between the gas and the path's start wasn't searched for in DFT. Beside those counts, a second search from 33 new starts, with another learned potential, offered DFT two further paths. The lowest product was also sought by a second search, from new starts.", "zero_point_terms": "They are harmonic, from the vibrations of 17 atoms at and around the reacting bonds, with all the others held. DFT's are from central differences of 0.03 Å, which soften the turning of an X–H, so that a free H₂'s or HF's reads up to about 200i cm⁻¹. "}, "known_errors": ["This sort of step hasn't been checked against measurements. Where 17 saddles from the same search were set against experiments, mostly for small molecules on silicon and metals, r²SCAN+rVV10's energy from the gas was off by 0.38 eV on average (70% of their mean size), and too low in 16. These checks, and any counts of repeated searches, are from calculations in our DFT code, another code. The quickest 26 of 28 steps that were searched afresh in both codes had the same sort of outcome, though in one a search found only a part of the path. Their r²SCAN+rVV10 barriers and other energies differed by a mean 0.018 eV (under 2%), and by at most 0.05 eV but for two reaction energies (0.13 and 0.28 eV), whose searches probably found different products. The other 2 weren't compared.", "In a random 44 steps with a whole barrier, a harder search from another seed moved that by a mean 0.04 eV (3%), and lowered no highest saddle by over 0.05 eV, but in two it found only a barrier 0.3 or 0.5 eV (5 or 48%) higher. Of eight with a partial or stray path, it lowered one by 1.05 eV (75% of those barriers' mean). Of 11 with no barrier, it gave a saddle in one. ", "Energies are electronic ones, extrapolated to no smearing, with no zero-point, thermal or entropy terms and no spin–orbit coupling. They hold for this slab and coverage, and the slab's size wasn't varied for this case."], "doubts": ["Some of these results are doubtful; see the notes after them."], "reacting_bonds": {"mechanism_searched": "The molecule's I goes to Ga. Its H goes to NH₂, which leaves as NH₃.", "site_and_mechanism": "over two atoms that aren't bonded", "bonds_to_form": ["Ga85–I145", "N103–H146"], "bonds_to_break": ["I145–H146"], "bonds_free_to_break_or_stay": ["N103–Ga87"]}, "outcome": "No saddle was found, and the barrier is unknown. The atoms were dragged into the product's bonding, and fell out of it when they were let go. The path ends +0.02 eV from the products apart, with a force of 1.2 eV/Å, so it may rise well above them.", "values": [{"quantity": "barrier", "definition": "No saddle was found, in r²SCAN+rVV10. The other methods didn't test that.", "eV": null}, {"quantity": "reaction energy", "definition": "The energy of the products apart less that of the reactants apart. It's negative where the step releases energy. The surface after was relaxed from this path's end, and may not be in its lowest form.", "eV": {"r²SCAN+rVV10": -1.01, "HSE06-D3(BJ)": -1.25, "rev-vdW-DF2": -0.98, "RPBE": -0.85}, "agreement": "The slab's 3 methods with dispersion agree on the sign, and span 0.27 eV, or 27% of r²SCAN+rVV10's value. RPBE, without dispersion, has the same sign as r²SCAN+rVV10.", "zero_point_term_to_add_eV": {"r²SCAN+rVV10": 0.09}}, {"quantity": "reaction energy to the lowest product found", "definition": "The same equation's energy, to the lowest product of a separate search over sites and conformers, which a learned potential proposed and DFT relaxed. No path to that product was calculated. This case's series take this value. Its route or site: over two bonded atoms. In it Ga85 is bonded to N79, N91, N81 and I145; I145 is bonded to Ga85.", "eV": {"r²SCAN+rVV10": -1.12, "HSE06-D3(BJ)": -1.35, "rev-vdW-DF2": -1.08, "RPBE": -0.93}, "agreement": "The slab's 3 methods with dispersion agree on the sign, and span 0.27 eV, or 24% of r²SCAN+rVV10's value. RPBE, without dispersion, has the same sign as r²SCAN+rVV10."}], "states": {"about": "All of these are r²SCAN+rVV10's, unless a key names another method. An atom's number is its place in the cell, and a bonded neighbour is any atom within about 1.3 times the sum of the covalent radii, which at a saddle can be a mere contact. Energies count from the surface before the step, with any arriving gas far away. Stiff vibrations are the harmonic ones above 1300 cm⁻¹, of the atoms around the reacting bonds alone. A slab's gap and edges are those of the whole thin slab at its k-points, surface states and underside included, so they aren't the material's own. Where a molecule has no bound empty level, its LUMO is a state of its box. The dipole is the whole cell's, and is positive where its positive end is on top. Bader's charges are from VASP's smooth valence density, in basins that critic2 found, and in tests lay up to 0.23 e from those of our DFT code (about 6% of Si's, and 10% of H's). ", "in_order": [{"state": "the surface before the step", "is": "a minimum", "lengths_Å": {"N103–Ga87": 1.89}, "stiff_vibrations_per_cm": [1562, 1586, 3326, 3341, 3393, 3407, 3512, 3513], "bonded_neighbours_Å": {"Ga85": "N97 1.89, N79 1.95, N81 1.96, N91 1.96", "Ga87": "N103 1.89, N81 1.95, N83 1.96, N93 1.96", "N103": "H104 1.02, H105 1.02, Ga87 1.89"}, "bader_charges_e": {"Ga85": 1.64, "Ga87": 1.64, "N103": -1.41}, "gap_eV": {"r²SCAN+rVV10": 2.56, "HSE06-D3(BJ)": 3.57}, "band_edges_from_the_vacuum_eV": {"r²SCAN+rVV10": {"highest_filled": -5.09, "lowest_empty": -2.53}, "HSE06-D3(BJ)": {"highest_filled": -5.73, "lowest_empty": -2.15}}, "dipole_e_Å": 0.3}, {"state": "the arriving gas", "is": "a molecule of HI", "lengths_Å": {"I145–H146": 1.61}, "stiff_vibrations_per_cm": [2345], "bonded_neighbours_Å": {"I145": "H146 1.61", "H146": "I145 1.61"}, "bader_charges_e": {"I145": 0.04, "H146": -0.04}, "homo_lumo_gap_eV": {"r²SCAN+rVV10": 5.61, "HSE06-D3(BJ)": 6.2}}, {"state": "the path's start", "is": "a minimum", "energy_eV": -1.62, "lengths_Å": {"Ga85–I145": 4.56, "N103–H146": 1.05, "I145–H146": 2.37, "N103–Ga87": 1.98}, "bonded_neighbours_Å": {"Ga85": "N97 1.89, N79 1.95, N91 1.95, N81 1.97", "Ga87": "N81 1.92, N83 1.92, N93 1.94, N103 1.98", "N103": "H105 1.03, H104 1.03, H146 1.05, Ga87 1.98", "I145": "none", "H146": "N103 1.05"}, "bader_charges_e": {"Ga85": 1.64, "Ga87": 1.64, "N103": -1.39, "I145": -0.71, "H146": 0.48, "sum over the atoms from the gas": -0.23}, "gap_eV": {"r²SCAN+rVV10": 2.22, "HSE06-D3(BJ)": 2.97}, "dipole_e_Å": -0.44}, {"state": "the path's end", "is": "no minimum, but the point to which the atoms were dragged", "energy_eV": -0.99, "lengths_Å": {"Ga85–I145": 3.23, "N103–H146": 1.02, "I145–H146": 2.89, "N103–Ga87": 2.03}}, {"state": "the surface after the step", "is": "a minimum", "lengths_Å": {"Ga85–I145": 4.03}, "stiff_vibrations_per_cm": [1542, 3301, 3385, 3446, 3561], "bonded_neighbours_Å": {"Ga85": "N97 1.87, N79 1.95, N81 1.96, N91 1.98", "Ga87": "N83 1.93, N81 1.93, N93 1.94, I145 2.59", "I145": "Ga87 2.59"}, "bader_charges_e": {"Ga85": 1.64, "Ga87": 1.5, "I145": -0.51}, "gap_eV": {"r²SCAN+rVV10": 2.57, "HSE06-D3(BJ)": 3.58}, "band_edges_from_the_vacuum_eV": {"r²SCAN+rVV10": {"highest_filled": -5.55, "lowest_empty": -2.98}, "HSE06-D3(BJ)": {"highest_filled": -6.2, "lowest_empty": -2.62}}, "dipole_e_Å": 0.06, "other_bonds_since_the_reactants": "Ga87–I145 formed"}, {"state": "the leaving gas", "is": "a molecule of NH₃", "lengths_Å": {"N103–H146": 1.01}, "stiff_vibrations_per_cm": [1662, 1662, 3443, 3565, 3565], "bonded_neighbours_Å": {"N103": "H146 1.01, H104 1.01, H105 1.01", "H146": "N103 1.01"}, "bader_charges_e": {"N103": -1.2, "H146": 0.39}, "homo_lumo_gap_eV": {"r²SCAN+rVV10": 6.21, "HSE06-D3(BJ)": 6.76}}]}, "structures": {"about": "Positions in Å of the reacting groups and the atoms that hold them, with the vacuum along +z. The minima and saddles are r²SCAN+rVV10's. The slab is periodic in its plane, so two bonded atoms may be printed a cell apart.", "the path's start": "N79 -3.40 6.26 16.64; N81 -0.62 7.78 16.61; N83 2.19 9.31 16.61; Ga85 -2.30 7.54 17.62; Ga87 0.50 9.07 17.48; N91 -3.22 9.26 17.52; N93 -0.42 10.77 17.50; N97 -1.79 6.96 19.34; N103 0.84 8.49 19.35; H104 1.84 8.53 19.56; H105 0.40 7.59 19.54; I145 -1.38 10.36 21.08; H146 0.35 9.15 20.00", "the surface after the step": "N79 -3.42 6.25 16.62; N81 -0.61 7.78 16.65; N83 2.18 9.29 16.66; Ga85 -2.30 7.50 17.62; Ga87 0.48 9.10 17.55; N91 -3.21 9.25 17.50; N93 -0.44 10.80 17.48; N97 -2.06 6.67 19.27; I145 0.66 8.65 20.10"}, "notes_on_the_results": {"doubts": ["The path's start is a minimum at -1.62 eV in r²SCAN+rVV10, in which I145–H146 parted already. No saddle was located for that, and the path covers only the way on from there.", "One of the potential's lowest adsorbed complexes reacted as DFT relaxed it, by this step or another, so there may be a way with no barrier."]}, "run_times": ["search for the step's paths with the learned potential PET-MAD and D3(BJ) (146 atoms): 3,065 s on 16 vCPUs (AMD EPYC).", "starts for a second search with the learned potential PET-MAD and D3(BJ) (146 atoms): 484 s on 8 vCPUs (AMD EPYC).", "searches for saddles and their ends with a learned potential, and not DFT (146 atoms): 48 s on one shared H100.", "single points on a second search's paths with the learned potential PET-MAD and D3(BJ) (146 atoms): 291 s on 4 vCPUs (AMD EPYC).", "r²SCAN+rVV10 relaxation in VASP, with the learned potential PET-MAD choosing the steps, 8 runs (142 to 146 atoms): 476 to 4,176 s each on 32 vCPUs (AMD EPYC, Intel Xeon).", "r²SCAN+rVV10 single point in VASP, after a rough start in RPBE, 10 runs (142 to 146 atoms): 341 to 677 s each on 32 vCPUs (AMD EPYC, Intel Xeon).", "r²SCAN+rVV10 relaxation of a molecule in VASP, with the learned potential PET-MAD choosing the steps, 3 runs (2 to 4 atoms): 52 to 106 s each on 8 vCPUs (AMD EPYC).", "r²SCAN+rVV10 single point of a molecule in VASP, after a rough start in RPBE, 3 runs (2 to 4 atoms): 98 to 125 s each on 8 vCPUs (AMD EPYC, Intel Xeon).", "r²SCAN+rVV10 search for saddles and their ends in VASP, with the learned potential PET-MAD choosing the steps (146 atoms): 19,193 s on 32 vCPUs (AMD EPYC).", "search for the lowest product with the learned potential PET-MAD and D3(BJ) (146 atoms): 313 s on 16 vCPUs (Intel Xeon).", "first guesses at the step's saddles with the learned potential PET-MAD and D3(BJ) (146 atoms): 725 s on 16 vCPUs (AMD EPYC).", "relaxations with a learned potential, and not DFT (142 atoms): 9 s on one shared H100.", "checks of the proposed structures with the learned potential PET-MAD and D3(BJ) (146 atoms): 70 s on 8 vCPUs (AMD EPYC).", "relaxations with the learned potential PET-MAD and D3(BJ) (142 atoms): 74 s on 8 vCPUs (AMD EPYC).", "rev-vdW-DF2 single point in VASP, after a rough start in RPBE, 4 runs (142 to 146 atoms): 250 to 397 s each on 16 vCPUs (AMD EPYC, Intel Xeon).", "RPBE single point in VASP, after a rough start in RPBE, 4 runs (142 to 146 atoms): 324 to 492 s each on 16 vCPUs (AMD EPYC).", "HSE06-D3(BJ) single point in VASP, after a rough start in RPBE, 4 runs (142 to 146 atoms): 955 to 3,220 s each on 32 vCPUs (AMD EPYC).", "rev-vdW-DF2 single point of a molecule in VASP, after a rough start in RPBE, 2 runs (2 to 4 atoms): 33 s each on 8 vCPUs (AMD EPYC).", "RPBE single point of a molecule in VASP, after a rough start in RPBE, 2 runs (2 to 4 atoms): 17 to 18 s each on 8 vCPUs (AMD EPYC).", "HSE06-D3(BJ) single point of a molecule in VASP, after a rough start in RPBE, 2 runs (2 to 4 atoms): 26 to 27 s each on 8 vCPUs (AMD EPYC).", "r²SCAN+rVV10 force constants by finite differences in VASP, 3 runs (142 to 146 atoms): 7,350 to 15,213 s each on 32 vCPUs (AMD EPYC, Intel Xeon).", "r²SCAN+rVV10 force constants by finite differences in VASP, 2 runs (2 to 4 atoms): 300 to 451 s each on 8 vCPUs (AMD EPYC)."]}